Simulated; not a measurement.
{"formula": "CsScO2", "space_group": "I-42d", "property": "spin–orbit splittings at the band edges", "method": {"name": "r²SCAN with spin–orbit coupling", "program": "dft", "known_error": "In our tests on 11 semiconductors with no atom heavier than tellurium, r²SCAN's split-off energies were typically 5% under the measured ones (in Carrier and Wei, arXiv:cond-mat/0403409), while its gaps are usually too narrow, and its spin splittings have had only one test against measurement (Sakano et al., arXiv:1205.3005)."}, "notes": ["The bands, and so the gap, were made self-consistent with spin–orbit coupling, with no atom moved.", "The remaining notes are on the crystal's structure and ground state.", "The gap in r²SCAN is typically 20 to 30% too narrow, by our tests."], "values": {"r²SCAN_gap_without_the_coupling_eV": 4.49, "r²SCAN_gap_with_the_coupling_eV": 4.48, "valence_top_at": "Γ", "conduction_bottom_at": "Γ", "valence_spin_splitting_meV": 0, "valence_spin_splitting_coefficient_α_eV_Å": "under 0.05", "conduction_spin_splitting_meV": 0, "conduction_spin_splitting_coefficient_α_eV_Å": "under 0.05"}, "structure": {"cell": {"a": 6.155, "c": 8.75}, "sites": [["Cs", "4a", 0, 0, 0], ["Sc", "4b", 0, 0, 0.5], ["O", "8d", 0.403, 0.25, 0.125]], "relaxed_in": "r²SCAN", "starting_structure": "a calculated one from the Alexandria database"}, "ground_state": {"method": "r²SCAN", "program": "dft", "energy_above_hull_meV_per_atom": 0, "magnetic_order": "none"}, "notes_on_the_results": {"notes": ["Without the coupling, the valence edge at Γ has three levels within 292 meV. With it, the second pair of levels there lies 23 meV lower than the first, and the third 304 meV lower. The closest fit to one threefold level has a split-off energy of 36 meV. That doesn't count as a value, since unrelated levels can fit so small an energy by chance.", "Without the coupling, the conduction edge isn't a threefold level that lies clear of the other bands, so it gets no split-off energy.", "Spins at the valence edge: the band's two branches lie within 1 meV of each other. Near Γ they have no splitting that is linear in k, or one with a coefficient under 0.05 eV Å. The fit gives about 0.012, which is too small to be resolved here.", "Spins at the conduction edge: the band's two branches lie within 1 meV of each other. Near Γ they have no splitting that is linear in k, or one with a coefficient under 0.05 eV Å."]}, "run_times": {"this_property": ["r²SCAN+SOC single point with band energies (8 atoms, 75 k-points, with a search for the band edges over many further k-points): 17 s on 16 vCPUs (AMD EPYC)."]}}